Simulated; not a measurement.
{"formula": "MoRu3", "space_group": "P6_3/mmc", "property": "Mössbauer parameters", "of": {"nucleus": "99Ru"}, "method": {"name": "r²SCAN", "program": "dft", "known_error": "In our tests its isomer shifts missed 11 measured ones by 0.06 mm/s on average, of a range of 1.9."}, "notes": ["The parameters are for atoms at rest. Velocities are for the γ ray of 89.4 keV. The coupling is eQVzz, for the excited level's tabulated quadrupole moment Q of +231 mb (Stone, IAEA, INDC(NDS)-0833, 2021).", "The isomer shift is against Ru metal, from the density at the nucleus by a straight line that is fitted to the measured shifts of 11 sites. Four of those are complex ions, which we calculated in salts of our own choice. We haven't compared this nucleus's calculated couplings with measured ones."], "values": {"sites": {"Ru": {"isomer_shift_mm_per_s": 0.06, "quadrupole_coupling_mm_per_s": -0.15, "Vzz_1e21_V_per_m2": -1.89, "asymmetry": 0.27, "Vzz_axis": "along c"}}}, "structure": {"cell": {"a": 5.462, "c": 4.325}, "sites": [["Mo", "2c", "1/3", "2/3", 0.25], ["Ru", "6h", 0.8333, 0.6666, 0.25]], "relaxed_in": "r²SCAN", "starting_structure": "a calculated one from the Materials Project"}, "ground_state": {"method": "r²SCAN", "program": "dft", "energy_above_hull_meV_per_atom": 0, "magnetic_order": "none"}, "notes_on_the_results": {"notes": ["By Löwdin's projections, Ru's d orbitals hold 7.22 electrons, and dxy + dx²−y² − (dxz + dyz)/2 − dz² is +0.01, with z along the axis of Vzz. These counts move charge from anions to cations, so they compare only between sites with like neighbours, and to about 0.03 electron. A positive imbalance makes Vzz more positive, but uneven p orbitals, which aren't counted, often outweigh it."]}, "run_times": {"this_property": ["r²SCAN single point with electric field gradients (8 atoms, 4,275 k-points): 11 s on 16 vCPUs (Intel Xeon).", "r²SCAN single point with electric field gradients (8 atoms, 2,160 k-points): 17 s on 4 vCPUs (AMD EPYC).", "r²SCAN single point (8 atoms, 972 k-points): 15 s on 4 vCPUs (AMD EPYC).", "Together these used 5.1 vCPU-minutes."]}}